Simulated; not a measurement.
{"formula": "Sc2ZrNiCu2Ga3", "space_group": "Amm2", "property": "orbital make-up of the electronic states", "method": {"name": "r²SCAN, with Löwdin's projections of the states", "program": "our DFT code", "known_error": "In our tests on 61 crystals, our DFT code and VASP agreed within 0.05 eV on a centre and 1 point on a share nine times in ten, but another choice of orbitals often changes a share by 10 to 60% of itself, and typically moves a centre by 0.1 eV, or by 0.3 for an early metal's d and 0.7 for a metal's p."}, "notes": ["Our DFT code projects the states on free atoms' orbitals, made orthogonal by Löwdin's method, and our own script averages over energy, so counts and shares are approximate.", "A shell's centre is the mean energy of the middle 80% of its filled states, over all its element's atoms, and its marks are the means around their 10% and 90% points. Its count includes its share of the bonds, so a formally empty shell has one too.", "Energies are from the Fermi level, and states are counted down to −12 eV, or −17 for Sc 3d, Zr 4d, Ga 4s and Ga 4p. A shell may have gaps between its marks, so its centre is a mean and needn't be a level. Weight in a distant band can pull a mark far out, and the centre too.", "Densities of states are of both spins, and are converged to about 5%, except beside narrow peaks and in dips. Those at the Fermi level are averaged over about 0.1 eV, so beside a steep edge they take in its tail.", "The rest of the states lies in shells that aren't named, such as most elements' outer s, or in no orbital, as between the atoms. Most metals' empty p shells aren't projected on, so their neighbours' counts and shares take in part of that weight.", "The d shell of Sc is wide enough to take in part of the neighbours' states, so its weight in the filled states and at the Fermi level can be too high."], "values": {"filled_shells": {"Sc 3d": {"electrons_per_atom": 1.9, "centre_eV": -1.99, "lower_mark_eV": -5.3, "upper_mark_eV": -0.3}, "Zr 4d": {"electrons_per_atom": 3.1, "centre_eV": -2.17, "lower_mark_eV": -5.5, "upper_mark_eV": -0.3}, "Ni 3d": {"electrons_per_atom": 8.9, "centre_eV": -2.07, "lower_mark_eV": -3.1, "upper_mark_eV": -1.0}, "Cu 3d": {"electrons_per_atom": 9.6, "centre_eV": -3.66, "lower_mark_eV": -4.2, "upper_mark_eV": -2.9}, "Ga 4s": {"electrons_per_atom": 1.2, "centre_eV": -6.73, "lower_mark_eV": -9.0, "upper_mark_eV": -2.6}, "Ga 4p": {"electrons_per_atom": 2.6, "centre_eV": -2.8, "lower_mark_eV": -6.3, "upper_mark_eV": -0.5}}, "states_at_the_fermi_level_per_eV_per_atom": 0.44, "mean_states_per_eV_per_atom_in_ranges_from_the_fermi_level": {"−1.5 to 0 eV": 0.66, "−0.3 to 0 eV": 0.51, "0 to 0.3 eV": 0.44, "0 to 1.5 eV": 0.54}, "shares_at_the_fermi_level_percent": {"Sc 3d": 31, "Zr 4d": 23, "Ga 4p": 20, "Ni 3d": 7, "Cu 3d": 5, "Ga 4s": 1, "the rest": 12}, "states_at_the_fermi_level_per_eV_per_atom_of_its_element": {"Sc 3d": 0.62, "Zr 4d": 0.92, "Ni 3d": 0.29, "Cu 3d": 0.11, "Ga 4s": 0.015, "Ga 4p": 0.27}}, "structure": {"cell": {"a": 3.534, "b": 11.886, "c": 6.814}, "sites": [["Sc", "4d", 0, 0.2009, 0], ["Zr", "2a", 0, 0, 0.3962], ["Ni", "2a", 0, 0, 0.7995], ["Cu", "4e", 0.5, 0.1674, 0.3], ["Ga", "2b", 0.5, 0, 0.0552], ["Ga", "4e", 0.5, 0.1277, 0.6724]], "relaxed_in": "r²SCAN", "starting_structure": "a calculated one from the Open Quantum Materials Database"}, "ground_state": {"method": "r²SCAN", "program": "our DFT code", "energy_above_hull_meV_per_atom": 32, "magnetic_order": "none"}, "notes_on_the_results": {"notes": ["Within 1.5 eV of the Fermi level the density of states, per eV and atom and averaged over about 0.1 eV, is highest (0.87) at +1.40 eV. Within 1.5 eV of the Fermi level it is lowest (0.31) at +0.65 eV."]}, "run_times": {"this_property": ["Our DFT code, r²SCAN single point with density of states (9 atoms, 360 k-points, 2,299-point k-mesh for the density of states): 54 s on 16 vCPUs (AMD EPYC)."]}}